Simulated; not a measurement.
{"formula": "YF3", "space_group": "P6_3cm", "property": "spin–orbit splittings at the band edges", "method": {"name": "r²SCAN with spin–orbit coupling", "program": "dft", "known_error": "In our tests on 11 semiconductors with no atom heavier than tellurium, r²SCAN's split-off energies were typically 5% under the measured ones (in Carrier and Wei, arXiv:cond-mat/0403409), while its gaps are usually too narrow, and its spin splittings have had only one test against measurement (Sakano et al., arXiv:1205.3005)."}, "notes": ["The bands, and so the gap, were made self-consistent with spin–orbit coupling, with no atom moved.", "Coordinates of k are in the reciprocal axes of the conventional cell.", "The remaining notes are on the crystal's structure and ground state.", "The gap of a halide in r²SCAN is typically 25 to 35% too narrow, by our tests."], "values": {"r²SCAN_gap_without_the_coupling_eV": 8.52, "r²SCAN_gap_with_the_coupling_eV": 8.51, "valence_top_at": "Γ", "conduction_bottom_at": "near k = (0.13, 0.08, 0)", "valence_spin_splitting_meV": 0, "valence_spin_splitting_coefficient_α_eV_Å": "under 0.05", "conduction_spin_splitting_meV": 39, "conduction_spin_splitting_coefficient_α_eV_Å": 0.05}, "structure": {"cell": {"a": 6.763, "c": 6.949}, "sites": [["Y", "6c", 0.3245, 0, 0], ["F", "2a", 0, 0, 0.0734], ["F", "4b", "1/3", "2/3", 0.4561], ["F", "6c", 0.2716, 0, 0.3311], ["F", "6c", 0.3852, 0, 0.6737]], "relaxed_in": "r²SCAN", "starting_structure": "a guess, made by putting other elements into another crystal's structure, and relaxing or resizing it with learned potentials"}, "ground_state": {"method": "r²SCAN", "program": "dft", "energy_above_hull_meV_per_atom": 29, "magnetic_order": "none"}, "notes_on_the_results": {"notes": ["Without the coupling, neither edge is a threefold level that lies clear of the other bands, so no split-off energy is given.", "Spins at the valence edge: the band's two branches lie within 1 meV of each other. Near Γ they have no splitting that is linear in k, or one with a coefficient under 0.05 eV Å. The fit gives about 0.012, which is too small to be resolved here.", "Spins at the conduction edge: the next level's spin isn't opposed to the edge's. The edge and the nearest level with an opposed spin lie 39 meV apart. The edge lies 0.195 Å⁻¹ from Γ, where time reversal makes them meet, and 17 meV lower than the band there. Near Γ they part by 2αk, with a linear coefficient α of 0.05 eV Å across [0 0 1] and next to nothing along it. The two branches carry next to no spin.", "The remaining notes are on the crystal's structure and ground state.", "The crystal lies 29 meV per atom above another structure of this formula, a measured one (COD 4124705) in space group Pnma."]}, "run_times": {"this_property": ["r²SCAN+SOC single point with band energies (24 atoms, 4×4×4 k-mesh, with a search for the band edges over many further k-points): 37 s on 16 vCPUs (AMD EPYC)."]}}